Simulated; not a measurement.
{"formula": "CrSO4·3H2O", "space_group": "Cc", "property": "a calculation that gave no result", "of": {"calculation": "Bader's analysis"}, "method": {"name": "Bader's analysis, for the crystal as relaxed in r²SCAN+U (U = 1 eV on Cr)", "program": "dft"}, "notes": ["The remaining notes are on the crystal's structure and ground state.", "In our tests on oxides, the gap in r²SCAN with a U missed measured ones by 0.5 eV on average, and was about as often too wide as too narrow.", "r²SCAN+U can choose the wrong magnetic order, or give one to a crystal that really has none."], "structure": {"cell": {"a": 5.629, "b": 13.27, "c": 7.485, "beta": 95.21}, "sites": [["Cr", "4a", 0, 0.134, 0], ["H", "4a", 0.0501, 0.3348, 0.5351], ["H", "4a", 0.0862, 0.105, 0.3567], ["H", "4a", 0.1855, 0.3092, 0.7252], ["H", "4a", 0.2341, 0.1977, 0.2927], ["H", "4a", 0.3654, 0.0811, 0.7925], ["H", "4a", 0.3894, 0.0252, 0.9795], ["S", "4a", 0.2386, 0.3832, 0.0808], ["O", "4a", 0.021, 0.4406, 0.1118], ["O", "4a", 0.1684, 0.1321, 0.2563], ["O", "4a", 0.1829, 0.3006, 0.9518], ["O", "4a", 0.1996, 0.309, 0.5949], ["O", "4a", 0.3207, 0.0859, 0.9166], ["O", "4a", 0.3313, 0.3351, 0.2544], ["O", "4a", 0.4207, 0.4507, 0.0158]], "relaxed_in": "r²SCAN+U (U = 1 eV on Cr)", "starting_structure": "a calculated one from the Materials Project"}, "ground_state": {"method": "r²SCAN+U", "program": "dft", "energy_above_hull_meV_per_atom": 62, "magnetic_order": "antiferromagnetic"}, "notes_on_the_results": {"notes": ["The DFT code has no result, since this run didn't finish."]}, "run_times": {"this_calculation": ["r²SCAN+U single point with Bader charges, stopped by an error, 2 runs (60 atoms, 80 k-points, spin-polarised): 8.7 to 9.1 min each on 16 vCPUs (AMD EPYC).", "r²SCAN+U single point with Bader charges, stopped by an error (60 atoms, 80 k-points, spin-polarised): 7.3 min on 32 vCPUs (AMD EPYC).", "Together these used 8.6 vCPU-hours."]}}